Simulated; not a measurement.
{"formula": "C12H12CdCl2N2", "space_group": "C2/c", "property": "relaxed structure and formation energy", "method": {"name": "r²SCAN+rVV10", "program": "dft", "known_error": "On molecular and organic crystals with hydrogen in our tests, none with a Hubbard U, it put 14 formation energies 0.1 eV per atom below their measured enthalpies, and made volumes 5% too small, on average. Its competing phases and elements may have used any of our builds. Put on one zero, their energies agreed within 0.13 meV per atom in nine of ten, but about one magnetic run in fifty ended in another state."}, "notes": ["DFT took every step of the relaxation. No distortion of lower symmetry was looked for, except any that an order of spins or orbitals brings, so the crystal may be unstable against one.", "The hull is built from a list of measured and predicted phases of these elements, in the same method. Most of those were relaxed by a learned potential and then loosely by DFT, which in a few left the potential's cell as it was.", "The formation energy leaves out zero-point energy, which matters with so much hydrogen.", "An organic compound can lie far above the hull and still keep, since its bonds change only over high barriers.", "The groups are judged by their atoms' distances, and leave out bonds to metals.", "A label such as H1 counts that element's sites, in the structure's order.", "The formation energy is relative to N₂ molecules, H₂ molecules, hcp Cd, graphite and Cl₂ molecules.", "Our list of phases has no other structure of this formula, so none was compared.", "The gap in r²SCAN+rVV10 is typically 20 to 30% too narrow, by our tests."], "structure": {"cell": {"a": 19.639, "b": 9.217, "c": 7.097, "beta": 105.62}, "sites": [["N", "8f", 0.0645, 0.2041, 0.3815], ["H", "8f", 0.0504, 0.1583, 0.8327], ["H", "8f", 0.1492, 0.3187, 0.5457], ["H", "8f", 0.1699, 0.1458, 0.0454], ["H", "8f", 0.2358, 0.2855, 0.3044], ["H", "8f", 0.2493, 0.0679, 0.8385], ["H", "8f", 0.2167, 0.4647, 0.3612], ["Cd", "4e", 0, 0.4136, 0.25], ["C", "8f", 0.0359, 0.0751, 0.3179], ["C", "8f", 0.0731, 0.053, 0.8786], ["C", "8f", 0.13, 0.2104, 0.4988], ["C", "8f", 0.1411, 0.0456, -0.0004], ["C", "8f", 0.172, 0.0886, 0.5606], ["C", "8f", 0.2457, 0.1026, 0.6889], ["Cl", "8f", 0.0826, 0.4174, 0.9959]], "relaxed_in": "r²SCAN+rVV10", "before_relaxation": {"source": "a measured one from the Crystallography Open Database", "space_group": "C2/c", "cell": {"a": 20.365, "b": 9.314, "c": 7.231, "beta": 107.53}, "sites": [["N", "8f", 0.0629, 0.2124, 0.3828], ["H", "8f", 0.0504, 0.1303, 0.8486], ["H", "8f", 0.1458, 0.3082, 0.5488], ["H", "8f", 0.1612, 0.1187, 0.0594], ["H", "8f", 0.2335, 0.3339, 0.3534], ["H", "8f", 0.2381, 0.1611, 0.8251], ["H", "8f", 0.2411, 0.4815, 0.2578], ["Cd", "4e", 0, 0.4195, 0.25], ["C", "8f", 0.0355, 0.0843, 0.3213], ["C", "8f", 0.0709, 0.0418, 0.8883], ["C", "8f", 0.1272, 0.2185, 0.5067], ["C", "8f", 0.1369, 0.0347, 0.0145], ["C", "8f", 0.1672, 0.0977, 0.5746], ["C", "8f", 0.2392, 0.1122, 0.7093], ["Cl", "8f", 0.0789, 0.4136, 0.9983]]}}, "values": {"formation_energy_eV_per_atom": -0.194, "energy_above_hull_meV_per_atom": 153, "cohesive_energy_eV_per_atom": 4.82, "band_gap_eV": 3.01, "gap_is_direct": true, "least_direct_gap_eV": 3.01, "density_g_per_cm3": 1.97, "volume_Å3_per_atom": 10.67, "magnetic_order": "none", "covalent_groups_of_non_metals_per_formula_unit": {"C12H12N2": 1}, "dimensions_of_bonding": 1, "is_polar": false, "nearest_neighbours_Å": {"H–C": 1.08, "N–C": 1.33, "C–C": 1.38, "N–Cd": 2.36, "Cd–Cl": 2.56}, "neighbours": {"N": "2 C at 1.33 and 1.34 Å (120° apart) and 1 Cd at 2.36 Å", "H1, H2, H3, H4, H5 and H6": "1 C at 1.08 to 1.09 Å", "Cd": "2 N at 2.36 Å and 4 Cl (2 at 2.56 and 2 at 2.73 Å) [CdN₂Cl₄ octahedron, angles 70 to 105°]", "C1": "1 N at 1.34 Å and 2 C at 1.39 and 1.48 Å", "C2 and C4": "1 H at 1.08 to 1.09 Å and 2 C at 1.38 to 1.39 Å (C–C–C 119 to 120°)", "C3": "1 H at 1.09 Å, 1 N at 1.33 Å and 1 C at 1.39 Å (N–C–C 124°)", "C5": "3 C (2 at 1.39 and 1 at 1.49 Å)", "C6": "3 H at 1.09 Å and 1 C at 1.49 Å", "Cl": "2 Cd at 2.56 and 2.73 Å (94° apart)"}, "shortest_distances_of_other_pairs_Å": {"Cd–Cd": 3.89}, "lowest_mixture_of_other_formulas": [{"formula": "Cd(NH3)2Cl2", "space_group": "C2/m", "share_of_atoms": 0.379, "formation_energy_eV_per_atom": -0.738, "structure_is_from": "the Materials Project"}, {"formula": "C", "share_of_atoms": 0.362}, {"formula": "CH4", "space_group": "I-43m", "share_of_atoms": 0.259, "formation_energy_eV_per_atom": -0.258, "structure_is_from": "the Materials Project"}], "energy_above_that_mixture_meV_per_atom": 153}, "measured": ["The calculation began from the structure of COD 2219607 (Ahmadi et al., Acta Crystallographica E, 2008, doi:10.1107/S1600536808027657)."], "notes_on_the_results": {"notes": ["Its volume ends 5% smaller than in the measured structure from which it began. The calculation leaves out thermal and zero-point expansion.", "Through its 2 N and 4 Cl, Cd shares edges with 2 Cd. That count leaves out C.", "The strongest bonds, judged by their lengths, form chains, and the shortest contact between those is H–H at 2.26 Å. Between atoms other than H it is C–C at 3.35 Å.", "No moments survive from a start with parallel spins.", "The band gap is direct, at the zone-boundary point k = (1, 0, 0). The conduction bands are as low at Γ, to within 0.01 eV. Here k is in the reciprocal axes of the conventional cell."]}, "run_times": {"relaxation_and_ground_state": ["The learned potential PET-MAD, first guess at the structure, which DFT may not use (58 atoms): 32 s on 4 vCPUs (AMD EPYC).", "r²SCAN+rVV10 single point, 2 runs (58 atoms, 16 k-points, spin-polarised): 12 to 14 s each on 16 vCPUs (AMD EPYC).", "r²SCAN+rVV10 relaxation, 7 runs (58 atoms): from 12 s (16 k-points, 2 steps) to 55 s (16 k-points, 21 steps) on 16 vCPUs (AMD EPYC), summing to 3.0 min.", "r²SCAN+rVV10 single point with band energies, 2 runs (58 atoms, 16 k-points): 8 s (bands at 11 k-points) and 19 s (bands at 46 k-points) on 16 vCPUs (AMD EPYC).", "Together these used 64 vCPU-minutes."]}}